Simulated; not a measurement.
{"formula": "MnIr3", "space_group": "C2/m", "property": "altermagnetism and spin splitting", "method": {"name": "r²SCAN", "program": "dft", "known_error": "Its classing of a given order agreed with a second analysis for all 137 antiferromagnets in our tests, so it is as sure as the calculated order and structure."}, "notes": ["In the calculated order, spins are opposed in half of the Mn–Mn pairs at 2.73 Å. The real crystal's pattern can be another.", "The values leave out spin–orbit coupling.", "The remaining notes are on the crystal's structure and ground state.", "A non-collinear magnetic order, of which none was calculated, may be lower.", "r²SCAN can give a metal moments that are too large, or that the real one lacks, and can choose the wrong order."], "caution": "The crystal's structure or ground state is in some doubt; see the notes after the results.", "values": {"is_altermagnet": false, "largest_spin_moment_within_a_sphere_μB": 3.6}, "structure": {"cell": {"a": 8.96, "b": 2.727, "c": 4.669, "beta": 100.55}, "sites": [["Mn", "2a", 0, 0, 0], ["Ir", "2d", 0, 0.5, 0.5], ["Ir", "4i", 0.2504, 0, 0.7487]], "relaxed_in": "r²SCAN", "starting_structure": "a calculated one from the Alexandria database"}, "ground_state": {"method": "r²SCAN", "program": "dft", "energy_above_hull_meV_per_atom": 28, "magnetic_order": "antiferromagnetic"}, "notes_on_the_results": {"notes": ["It isn't an altermagnet, since a translation takes one spin's atoms to the other's, which makes the two spins' bands the same at every k-point. None of the orders that were searched is one.", "The remaining notes are on the crystal's structure and ground state.", "Another structure of this formula, one built by analogy with a form of FeIr₃, in space group I4/mmm, lies 12 meV per atom below the crystal.", "In its magnetic order, a distortion shifts atoms by up to 0.02 Å, which is averaged out in the structure that is given."]}}